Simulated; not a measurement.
{"formula": "NiP5O14", "space_group": "P2_1/c", "property": "effective masses", "method": {"name": "r²SCAN+U without spin–orbit coupling or phonons, as the bare bands' conductivity masses, averaged over each edge's carriers at 300 K", "program": "The DFT code and BoltzTraP2 26.3.1"}, "notes": ["A carrier's mass is the harmonic mean over directions.", "The distance to the next band is the least at one k-point, among the states within 0.1 eV of the edge.", "A density-of-states mass is that of one band with both spins which would hold as many carriers.", "The moments are held in their order, which a real crystal may have lost at 300 K. Another order, even of nearly the same energy, can halve or double a heavy mass.", "Values are capped at 50 mₑ. A heavier mass is only rough, and the interpolation's noise can make it far too light.", "These masses can depend strongly on the U, and with the same U two codes differed by a quarter in one of our tests. Real carriers in such a crystal may hop as small polarons, which are left out.", "Coordinates of k are in the reciprocal axes of the conventional cell.", "The remaining notes are on the crystal's structure and ground state.", "In our tests on oxides of divalent Mn or Ni, the gap in r²SCAN with a U was mostly too narrow, by up to 1.8 eV.", "r²SCAN+U can choose the wrong magnetic order, or give one to a crystal that really has none."], "caution": "Some of these results are doubtful; see the notes after them.", "values": {"electron_mass_mₑ": "over 50", "electron_masses_by_direction_mₑ": {"along c": "over 50", "along b": "over 50", "normal to the bc plane": "over 50"}, "electron_density_of_states_mass_mₑ": 11, "effective_density_of_conduction_states_at_300_K_per_cm3": 9.7e+20, "conduction_bottom_at": "zone-boundary point k = (0.5, 0, 0)", "distance_to_the_next_conduction_band_of_its_spin_eV": 0.0, "distance_to_the_conduction_bottom_of_the_other_spin_eV": "over 5", "hole_mass_mₑ": 30, "hole_masses_by_direction_mₑ": {"at 3° from a": 18, "along b": 26, "at 3° from the normal to the ab plane": "over 50"}, "hole_density_of_states_mass_mₑ": 13, "effective_density_of_valence_states_at_300_K_per_cm3": 1.2e+21, "valence_top_at": "near k = (0.5, 0.36, 0)", "distance_to_the_next_valence_band_of_its_spin_eV": 0.0, "distance_to_the_valence_top_of_the_other_spin_eV": 0.06}, "structure": {"cell": {"a": 9.615, "b": 8.158, "c": 15.119, "beta": 121.75}, "sites": [["Ni", "4e", 0.1998, 0.2081, -0.0017], ["P", "4e", 0.0561, 0.2203, 0.6451], ["P", "4e", 0.1507, 0.5585, 0.6428], ["P", "4e", 0.2783, 0.5945, 0.9675], ["P", "4e", 0.305, 0.067, 0.8371], ["P", "4e", 0.4093, 0.7244, 0.8383], ["O", "4e", 0.0307, 0.6865, 0.6268], ["O", "4e", 0.101, 0.1655, 0.5712], ["O", "4e", 0.1092, 0.1025, 0.189], ["O", "4e", 0.1206, 0.1125, 0.7447], ["O", "4e", 0.1335, 0.7222, 0.8991], ["O", "4e", 0.1793, 0.5083, 0.5598], ["O", "4e", 0.2174, 0.0759, 0.4367], ["O", "4e", 0.2938, 0.6236, 0.3042], ["O", "4e", 0.3111, 0.0785, 0.9368], ["O", "4e", 0.3238, 0.6036, 0.7454], ["O", "4e", 0.3643, 0.6277, 0.0819], ["O", "4e", 0.3996, 0.6424, 0.9297], ["O", "4e", 0.4272, 0.1527, 0.8215], ["O", "4e", 0.4214, 0.2429, 0.1292]], "relaxed_in": "r²SCAN+U (U = 2.4 eV on Ni)", "starting_structure": "a calculated one from the Alexandria database"}, "ground_state": {"method": "r²SCAN+U", "program": "dft", "energy_above_hull_meV_per_atom": 64, "magnetic_order": "ferromagnetic", "kind_of_order_is_decided_in_this_method": false}, "notes_on_the_results": {"notes": ["The conduction band comes within 0.02 eV of its bottom at a point near k = (0.24, 0, −0.03) too.", "Electrons, whose edge lies at the zone-boundary point k = (0.5, 0, 0): 52 mₑ along c, 96 along b and 600 normal to the bc plane, with a harmonic mean of 96. Their band comes within 0.02 eV of that edge at a point near k = (0.24, 0, −0.03), where the gap counts as direct. Their density-of-states mass, that of one band with both spins which would hold as many carriers as all their valleys do, is 11.5 mₑ. At the edge's own wavevector, the next band of its spin lies 0.05 eV higher. Among the states within 0.1 eV of the edge, that vertical distance falls to zero. The other spin's edge lies about 5.60 eV higher.", "The valence band comes within 0.02 eV of its top at a point near k = (0.24, 0, −0.03) too.", "Holes, whose edge lies at a point near k = (0.5, 0.36, 0): 17.8 mₑ at 3° from a, 25.9 along b and 180 at 3° from the normal to the ab plane, with a harmonic mean of 29.8. Their band comes within 0.02 eV of that edge at a point near k = (0.24, 0, −0.03), where the gap counts as direct. Their density-of-states mass, that of one band with both spins which would hold as many carriers as all their valleys do, is 13.2 mₑ. At the edge's own wavevector, the next band of its spin lies 0.02 eV lower. Among the states within 0.1 eV of the edge, that vertical distance falls to zero. The other spin's edge lies about 0.06 eV lower.", "HSE06 puts a band edge in another valley, so the masses may differ from these.", "The gap of these bands, 0.35 eV, is well under HSE06's, 0.88, but HSE06 can overstate the gaps of such compounds, so either may be the nearer.", "The real crystal may be a metal, without these band edges.", "A check of the slopes at some points suggests that the interpolation makes the electrons about 10% too heavy.", "The remaining notes are on the crystal's structure and ground state.", "The magnetic order is undecided, since the lowest states are too close to rank with confidence."], "on_the_method": {"known_error": "We have no test on magnets or on bands as narrow as its electrons' and holes', whose masses depend strongly on the functional and the U, and whose real carriers often hop as small polarons."}}, "run_times": {"this_property": ["r²SCAN+U single point with band energies, 8 runs (80 atoms, 48 k-points, spin-polarised): from 54 s (bands at 1 k-point) to 14 min (bands at 160 k-points) on 16 vCPUs, summing to 43 min.", "BoltzTraP2, band interpolation and Boltzmann transport (80 atoms, 26 bands, 180 irreducible k-points): 4 s on 4 vCPUs (AMD EPYC).", "Together these used 11 vCPU-hours."]}}